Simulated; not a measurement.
{"formula": "YHfCoAs2", "space_group": "P6_3mc", "property": "spin–orbit splittings at the band edges", "method": {"name": "r²SCAN with spin–orbit coupling", "program": "dft", "known_error": "In our tests on 11 semiconductors with no atom heavier than tellurium, r²SCAN's split-off energies were typically 5% under the measured ones (in Carrier and Wei, arXiv:cond-mat/0403409), while its gaps are usually too narrow, and its spin splittings have had only one test against measurement (Sakano et al., arXiv:1205.3005)."}, "notes": ["The bands, and so the gap, were made self-consistent with spin–orbit coupling, with no atom moved.", "Coordinates of k are in the reciprocal axes of the conventional cell.", "The remaining notes are on the crystal's structure and ground state.", "r²SCAN puts the magnetic metals Cr, Fe and Co too low in energy beside many of their compounds, so one that has been made can seem unstable, most of all where that element is among its competing phases."], "caution": "The crystal's structure or ground state is in some doubt; see the notes after the results.", "values": {"r²SCAN_gap_without_the_coupling_eV": 0.14, "r²SCAN_gap_with_the_coupling_eV": 0.11, "valence_top_at": "near k = (0.07, 0.06, 0)", "conduction_bottom_at": "near k = (0.08, 0.07, 0)", "valence_spin_splitting_meV": 31, "conduction_spin_splitting_meV": 54}, "structure": {"cell": {"a": 4.037, "c": 13.252}, "sites": [["Y", "2b", "1/3", "2/3", 0], ["Hf", "2b", "1/3", "2/3", 0.2605], ["Co", "2a", 0, 0, 0.1797], ["As", "2a", 0, 0, 0.366], ["As", "2b", "1/3", "2/3", 0.6299]], "relaxed_in": "r²SCAN", "starting_structure": "a calculated one, made by putting other elements into a structure from the Materials Project or the Crystallography Open Database and relaxing it with the learned potential PET-OMat"}, "ground_state": {"method": "r²SCAN", "program": "dft", "energy_above_hull_meV_per_atom": 41, "magnetic_order": "none"}, "notes_on_the_results": {"notes": ["Without the coupling, neither edge is a threefold level that lies clear of the other bands, so no split-off energy is given.", "Spins at the valence edge: the band's two branches lie 31 meV apart. The edge lies 0.195 Å⁻¹ from Γ, where time reversal makes them meet, and 135 meV higher than the band there. That is more than the splitting, so the edge has been moved by something else, and no linear coefficient describes it. Close to Γ the band's branches part by 2αk, with α of 0.65 eV Å across [0 0 1] and next to nothing along it, which doesn't count as the edge's.", "Spins at the conduction edge: the band's two branches lie 54 meV apart. The edge is a valley away from the k-points at which time reversal makes them meet, so it has no linear coefficient. Of such points the band comes nearest to the edge at M, 92 meV higher, near which its branches part by 2αk, with α of 0.20 eV Å along [2 1 0], 0.14 along [0 1 0], and next to nothing at right angles to both.", "The remaining notes are on the crystal's structure and ground state.", "In r²SCAN, a gap as narrow as this crystal's is often half the real one, or less."]}, "run_times": {"this_property": ["r²SCAN+SOC single point with band energies (10 atoms, 98 k-points, with a search for the band edges over many further k-points): 37 s on 16 vCPUs (AMD EPYC)."]}}